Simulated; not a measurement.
{"formula": "TlTaS3", "space_group": "Pnma", "property": "each d shell's own U and V, and the gap and moments with them", "method": {"name": "linear response for U and V, starting from the crystal as relaxed in r²SCAN", "program": "dft", "settings": {"element": "Ta"}, "run_in": "PBEsol+U+V", "as_run": ["The DFT code calculated U and V by linear response in PBEsol, without spin and with no atom moved, and repeated that until they were self-consistent."], "by_quantity": ["band gap: PBEsol with its own U and V"], "in_general": "U, the repulsion within a d shell, and V, that with the ligands' p shells, come from their occupations' response to shifted levels, self-consistently in PBEsol, on the ground state's structure and magnetic order. A U belongs to its functional and orbitals, here the 2+ ions'. Gaps missed measured ones by 0.7 eV on average. A 3d oxide's valence top can be falsely O p, as in LiCoO₂. The DFT code calculates the states, their responses and each U and V. Our own scripts take means, gaps and orbitals' shares from its outputs, and the middle of any V that it gives only as a range.", "caveats": ["U and V are calculated, but the orbitals on which they act were chosen here partly for giving gaps nearer to some measured ones, perhaps including this crystal's."]}, "notes": ["The DFT code calculated U and V by linear response in PBEsol, without spin and with no atom moved, and repeated that until they were self-consistent."], "structure": {"cell": {"a": 9.34, "b": 3.519, "c": 14.456}, "sites": [["Tl", "4c", 0.0253, 0.25, 0.1726], ["Ta", "4c", 0.3389, 0.25, 0.9305], ["S", "4c", 0.2461, 0.25, 0.7875], ["S", "4c", 0.3082, 0.25, 0.5], ["S", "4c", 0.479, 0.25, 0.0982]], "relaxed_in": "r²SCAN", "starting_structure": "a measured one from the Crystallography Open Database"}, "values": {"mean_U_by_linear_response_in_eV": 3.22, "mean_V_to_the_ligands_by_linear_response_in_eV": 0.47, "band_gap_by_PBEsol+U+V_in_eV": 0.99, "largest_moment_of_an_atom_by_PBEsol+U+V_in_μB": 0, "d_share_of_the_valence-band_top_by_PBEsol+U+V_in_%": 5}, "notes_on_the_results": {"notes": ["U: Ta 3.22 eV. V: Ta–S 0.49 eV at 2.24 Å and 0.44 eV at 2.75 Å, with 0.44 to 0.51 eV at lengths between.", "Raising the d levels of one Ta atom drives electrons out of its shell at 0.643 per eV with the potential held, and at 0.220 once the other electrons have responded. U is roughly the difference of those two rates' reciprocals.", "Occupations of the natural d orbitals, out of 1: Ta, 3.16 electrons, 0.41 × 2, 0.31, 0.27, 0.19 of each spin.", "Band gap: U and V give 0.99 eV, the same U alone gives 0.81 eV, and plain PBEsol gives 0.47 eV.", "Within 0.3 eV of the k-mesh's band edges, the valence band is 80% S p, 5% Ta d and 15% other orbitals, and the conduction band 72% Ta d and 15% S p. Here d is counted on the 2+ ions' orbitals, and the other orbitals are all the rest, such as s bands and the other cations' empty shells."]}, "run_times": {"this_calculation": ["PBEsol+U+V self-consistent Hubbard parameters by DFPT with ground states and bands (20 atoms, 6 k-points, 6-point q-mesh): 3.6 min on 16 vCPUs (AMD EPYC)."]}}